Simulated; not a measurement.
{"what": "The least recoil energy that knocks Si off a surface, as in sputtering and in the ion step of plasma atomic layer etching", "surface": "bare Si(100), with buckled dimers (p(2×2)), then modified (added HBr: 8 in the cell, or 6.8 per nm²)", "kick": "It's given to the Si atom, and not to the ligands that hang on it, along the outward normal.", "series": "Other records change the material, its ending, the modifier, its coverage, the kicked atoms or the angle.", "method": "Born–Oppenheimer molecular dynamics in plane-wave PAW DFT, with r²SCAN in VASP, a cutoff of 400 eV and no dipole correction. It has a shifted 2×2 mesh, Gaussian smearing of 0.08 eV, whose free energy it follows, and the PAW files Br, H and Si.", "search": "The kicked atoms are given one common velocity, and the rest start still, at 0 K. Velocity Verlet moves them on VASP's forces, with no thermostat and a time step that keeps each move under about 0.1 Å. As bonds stretch, the electrons are solved again from spin-polarised starts, and a lower state is taken. A trial near the threshold then goes back to about where that state became the lower. The energy that it still gains is added to the outward motion of the kicked atoms and their ligands. A trial ends once the leading atom has turned back, or has come clear, with whatever it carries, by 2.5 Å more than the covalent radii's sum and at least 4 Å, or by 0.8 Å less once it's over the whole slab and pulled by under 0.2 eV/Å. One that does neither in 1.6 ps or 700 steps, or that nears the slab's next image, counts as not leaving. One that is clear counts as leaving if it has energy to spare. That is its kinetic energy along the normal, less the binding that remains and the numerical drift of the total energy, of which a hot molecule, or one with atoms that weren't kicked, is charged only its rise's share. The binding comes from the slab and the fragment calculated apart, each neutral and as it stands. Kicks are tried until one that takes it off and one that doesn't lie within 6%. That assumes that a stronger kick never does less, which can fail where the atom runs into others or can take them with it.", "limits": "This is one site and one direction, and counts only the first flight. What leaves is taken to be neutral, and the electrons stay in their lowest state that was found. Their total spin is free to change, which a real flight may be too quick for, and would then cost more. There are no vibrations, which would spread the threshold, and no spin–orbit coupling, which would lower it for a heavy open-shell atom. It isn't the ion energy at which sputtering begins, since an ion passes on only part of its energy, and that has to be turned outwards.", "check_against_measurements": "Three thresholds in r²SCAN were checked against electron-beam damage. A threshold's largest part is the energy to free an atom, which was checked by 24 elements' cohesive energies, without zero-point or spin–orbit terms. In r²SCAN those are a mean of 0.36 eV (6%) off, and the differences between elements 0.51 eV (25%), of which 94% have the right sign. The three thresholds meet the marks that were set beforehand, but those differences miss theirs, of 20%, so a comparison between elemental solids is rough. Si's own cohesive energy is 4.67 eV, 0.2% over its sublimation enthalpy at 298 K (CODATA, 1989). Its bonds to other elements weren't checked.", "slab": "Br₈H₂₄Si₅₆, over 118 Å². The slab was cut from the bulk crystal, with 7 atomic layers and an H-capped back. The lowest 2 layers and their H are held. Of the surface before its modification: The p(2×2) buckling stands in for the real face's closely related c(4×2). The modified layer is the lowest, in r²SCAN+rVV10 in our DFT code, of those that learned potentials proposed after 16,917 trial structures. A plasma leaves a layer that is less ordered, and often thicker. Its lattice is r²SCAN+rVV10's, from our DFT code. Its free atoms were relaxed in r²SCAN in VASP, to a largest force of 0.03 eV/Å.", "threshold_in_r²SCAN": {"no_threshold": "The search was stopped unfinished, for want of computing time. A kick of 6.957 eV took the Si off, as SiHBr₂. One of 5.925 eV didn't."}, "the_kicked_atoms": {"about": "In r²SCAN, before the kick. Bonds are judged by distance, up to 1.25 times the covalent radii's sum, but none is counted between a compound's cations, and only one for an H on a non-metal. Bader's charges scatter by about 0.1 e between like atoms, and divide a bond between the host's own atoms unreliably.", "kicked_mass_Da": 28.1, "depth_of_the_Si_under_the_highest_atom_Å": 1.29, "bonds_to_the_rest_Å": {"Si–Br": [2.21, 2.21], "Si–H": [1.47], "Si–Si": [2.37]}, "in_the_way": "Going straight, a kicked Si would pass 1.80 Å from Br 52. They're 2.21 Å apart at rest, and their covalent radii sum to 2.31. That atom is carried off too.", "Bader_charges_e": {"the_kicked_Si": 1.83, "mean_of_the_atoms_that_hold_it": {"Br": -0.66, "H": -0.59, "Si": 0.56}}, "the_slab's_gap_on_these_k_points_eV": 1.8}, "frozen_removal_energy": {"about": "The energy to take the kicked atoms far away with every atom frozen, theirs and the slab's, as single points on the r²SCAN structure. The slab and the free atoms are each neutral, and each the lowest that a few starting spins led to. The other methods start from r²SCAN's electronic states, and only rVV10 has long-range dispersion. Nothing relaxes, so it's more than a desorption energy.", "eV": {"r²SCAN": 11.23, "r²SCAN+rVV10": 11.36, "PBEsol": 11.31, "RPBE": 10.32, "HSE06": 11.48}, "the_methods": "agree that it costs energy", "spread_eV": 1.16, "spread_%_of_r²SCAN's": 10.3, "moments_in_r²SCAN_μB": {"free Si": 2, "the slab that is left": 2.0}}, "trials_in_r²SCAN": [{"kick_eV": 5.046, "outcome": "the Si turned back", "after_fs": 242, "steps_calculated": 138, "highest_rise_of_its_centre_with_any_ligands_still_near_it_Å": 0.78, "drift_of_the_total_energy_%_of_the_kick": 2.9}, {"kick_eV": 5.925, "outcome": "the Si turned back", "after_fs": 266, "steps_calculated": 163, "highest_rise_of_its_centre_with_any_ligands_still_near_it_Å": 0.93, "gained_by_changes_of_spin_state_eV": 0.02, "drift_of_the_total_energy_%_of_the_kick": 2.7}, {"kick_eV": 6.957, "outcome": "SiHBr₂ leaves", "after_fs": 324, "steps_calculated": 230, "highest_rise_of_its_centre_with_any_ligands_still_near_it_Å": 2.78, "kinetic_energy_along_the_normal_eV": 0.63, "binding_that_remains_eV": 0.06, "spare_eV": 0.54, "gained_by_changes_of_spin_state_eV": 0.03, "drift_of_the_total_energy_%_of_the_kick": 2.4}, {"kick_eV": 8.618, "outcome": "SiBr leaves", "others_that_flew_clear_and_were_taken_out": ["HBr, with 0.67 eV along the normal"], "after_fs": 477, "steps_calculated": 508, "highest_rise_of_its_centre_with_any_ligands_still_near_it_Å": 4.42, "kinetic_energy_along_the_normal_eV": 0.35, "binding_that_remains_eV": 0.03, "spare_eV": 0.31, "gained_by_changes_of_spin_state_eV": 0.04, "drift_of_the_total_energy_%_of_the_kick": 1.1}, {"kick_eV": 9.592, "outcome": "SiHBr₂ leaves", "after_fs": 225, "steps_calculated": 174, "highest_rise_of_its_centre_with_any_ligands_still_near_it_Å": 2.36, "kinetic_energy_along_the_normal_eV": 0.84, "binding_that_remains_eV": 0.2, "spare_eV": 0.63, "gained_by_changes_of_spin_state_eV": 0.02, "drift_of_the_total_energy_%_of_the_kick": 0.8}, {"kick_eV": 10.12, "outcome": "SiHBr₂ leaves", "after_fs": 253, "steps_calculated": 168, "highest_rise_of_its_centre_with_any_ligands_still_near_it_Å": 5.06, "kinetic_energy_along_the_normal_eV": 0.85, "binding_that_remains_eV": 0.13, "spare_eV": 0.68, "gained_by_changes_of_spin_state_eV": 0.01, "drift_of_the_total_energy_%_of_the_kick": 1.0}, {"kick_eV": 10.68, "outcome": "SiH, with two separate Br behind it, leaves", "after_fs": 178, "steps_calculated": 119, "highest_rise_of_its_centre_with_any_ligands_still_near_it_Å": 6.05, "kinetic_energy_along_the_normal_eV": 1.09, "binding_that_remains_eV": 0.79, "spare_eV": 0.25, "gained_by_changes_of_spin_state_eV": 0.05, "drift_of_the_total_energy_%_of_the_kick": 0.8}, {"kick_eV": 11.35, "outcome": "SiH leaves", "after_fs": 115, "steps_calculated": 88, "highest_rise_of_its_centre_with_any_ligands_still_near_it_Å": 5.31, "kinetic_energy_along_the_normal_eV": 1.24, "binding_that_remains_eV": 0.35, "spare_eV": 0.84, "gained_by_changes_of_spin_state_eV": 0.03, "drift_of_the_total_energy_%_of_the_kick": 0.6}, {"kick_eV": 16.02, "outcome": "SiH leaves", "after_fs": 72, "steps_calculated": 79, "highest_rise_of_its_centre_with_any_ligands_still_near_it_Å": 5.27, "kinetic_energy_along_the_normal_eV": 5.29, "binding_that_remains_eV": 0.36, "spare_eV": 4.95, "gained_by_changes_of_spin_state_eV": 0.04, "drift_of_the_total_energy_%_of_the_kick": -0.1}], "the_slowest_flight_that_left": {"about": "In r²SCAN, after the kick of 6.957 eV. The rise, the kinetic energy and the pull are along the normal, for the centre of mass of the kicked atoms with any ligands that hung on them, less any that have broken away. Their moment is that within the PAW spheres, which hold only part of it.", "columns": ["fs", "rise_Å", "kinetic_energy_eV", "the_cell's_potential_energy_eV", "pull_back_eV_per_Å", "moment_μB"], "rows": [[55.25, 0.51, 0.75, 4.81, 0.04, 0.29], [113.13, 1.01, 0.73, 4.95, 0.03, 0.49], [170.55, 1.51, 0.71, 3.61, -0.01, 0.49], [229.83, 2.01, 0.68, 4.63, 0.1, 0.43], [290.59, 2.51, 0.65, 4.37, 0.11, 0.46]], "hardest_pull_eV_per_Å": 1.24, "at_a_rise_of_Å": 0.08, "as_SiHBr₂_comes_clear": {"angle_from_the_normal_deg": 11, "kinetic_energy_of_its_sideways_motion_eV": 0.02, "kinetic_energy_of_its_rotation_and_vibration_eV": 2.84, "kinetic_energy_of_the_slab_eV": 0.42, "largest_move_of_an_atom_of_the_slab_Å": 0.78}}, "tests_of_the_method": {"The frozen removal energy in r²SCAN on a Γ-centred 3×3 mesh": {"eV": 11.23, "difference_eV": 0.0, "difference_%": 0.0}}, "structure": {"about": "In Å, with atoms counted from 0.", "cell": [[10.872, 0.0, 0.0], [0.0, 10.872, 0.0], [0.0, 0.0, 26.2]], "symbols": ["Si", "Si", "Si", "Si", "Si", "Si", "Si", "Si", "Si", "Si", "Si", "Si", "Si", "Si", "Si", "Si", "H", "H", "H", "H", "H", "H", "H", "H", "H", "H", "H", "H", "H", "H", "H", "H", "Si", "Si", "Si", "Si", "Si", "Si", "Si", "Si", "Si", "Si", "Si", "Si", "Si", "Si", "Si", "Si", "Si", "Si", "Si", "Si", "Br", "H", "Br", "Br", "H", "H", "H", "Br", "Si", "Si", "Si", "Si", "Si", "Si", "Si", "Si", "Si", "Si", "Si", "Si", "Si", "Si", "Si", "Si", "Si", "Si", "Si", "Si", "H", "Br", "Br", "H", "H", "H", "Br", "Br"], "positions": [[5.436, 5.436, 2.928], [8.154, 8.154, 2.928], [5.436, 0.0, 2.928], [8.154, 2.718, 2.928], [0.0, 5.436, 2.928], [2.718, 8.154, 2.928], [0.0, 0.0, 2.928], [2.718, 2.718, 2.928], [9.513, 6.795, 4.287], [1.359, 9.513, 4.287], [9.513, 1.359, 4.287], [1.359, 4.077, 4.287], [4.077, 6.795, 4.287], [6.795, 9.513, 4.287], [4.077, 1.359, 4.287], [6.795, 4.077, 4.287], [4.622, 4.638, 2.007], [6.25, 6.233, 2.007], [7.356, 7.339, 2.007], [8.951, 8.968, 2.007], [4.644, 10.056, 2.0], [6.227, 0.815, 2.0], [7.338, 1.927, 2.0], [8.969, 3.509, 2.0], [0.791, 6.251, 2.0], [10.08, 4.62, 2.0], [3.533, 8.945, 2.0], [1.903, 7.362, 2.0], [0.814, 0.798, 2.007], [10.057, 10.074, 2.007], [1.92, 1.904, 2.007], [3.515, 3.532, 2.007], [8.179, 5.412, 5.645], [0.01, 8.143, 5.653], [8.146, 0.008, 5.637], [10.846, 2.744, 5.641], [1.375, 6.789, 7.042], [4.08, 9.509, 7.091], [1.355, 1.359, 6.909], [4.066, 4.085, 6.969], [0.037, 5.445, 8.453], [2.715, 8.122, 8.467], [0.02, 0.028, 8.267], [2.68, 2.699, 8.266], [4.142, 6.715, 9.753], [6.871, 9.459, 9.753], [4.071, 1.463, 9.667], [6.681, 4.074, 9.687], [3.218, 4.935, 10.99], [5.535, 8.06, 11.11], [1.208, 1.572, 12.919], [4.93, 3.203, 10.933], [2.107, 3.134, 14.208], [3.226, 0.7, 10.601], [0.269, 7.81, 12.864], [9.613, 3.922, 12.351], [2.279, 0.611, 12.6], [1.979, -0.507, 10.639], [2.788, 5.366, 12.335], [-0.299, 0.501, 14.134], [13.614, -0.024, 5.645], [5.446, 2.708, 5.654], [13.582, -5.427, 5.637], [16.281, -2.692, 5.641], [6.811, 1.352, 7.042], [9.515, 4.073, 7.091], [6.79, -4.077, 6.909], [9.502, -1.351, 6.97], [5.474, 0.009, 8.453], [8.151, 2.686, 8.467], [5.456, -5.408, 8.267], [8.115, -2.736, 8.265], [9.578, 1.278, 9.754], [12.306, 4.024, 9.752], [9.505, -3.973, 9.667], [12.117, -1.361, 9.687], [8.655, -0.501, 10.992], [10.97, 2.625, 11.109], [6.639, -3.87, 12.921], [10.366, -2.234, 10.932], [8.661, -4.734, 10.603], [5.123, 5.949, 14.141], [15.052, -1.51, 12.351], [7.7, -4.841, 12.601], [7.416, -5.943, 10.637], [8.224, -0.069, 12.336], [7.551, -2.312, 14.204], [5.699, 2.382, 12.869]], "held_atoms": [0, 1, 2, 3, 4, 5, 6, 7, 8, 9, 10, 11, 12, 13, 14, 15, 16, 17, 18, 19, 20, 21, 22, 23, 24, 25, 26, 27, 28, 29, 30, 31], "kicked_atoms": [50], "direction_of_the_kick": [0, 0, 1], "moves_of_over_0.2_Å_by_the_end_of_the_trial_at_6.957_eV": {"Si 50": [-1.32, 1.29, 3.71], "Br 52": [0.08, 0.37, 2.65], "Br 54": [-0.03, 0.21, 0.03], "Br 55": [0.53, -0.45, 0.35], "H 56": [-3.15, 2.91, 5.09], "Br 59": [-0.26, 0.0, 2.54], "Si 77": [0.22, -0.23, -0.09]}}, "run_times": ["r²SCAN relaxation in VASP (88 atoms): 302 s on 32 vCPUs (AMD EPYC).", "single point in VASP (r²SCAN), 12 runs (84 to 88 atoms): 89 to 1,472 s each on 32 vCPUs (AMD EPYC, Intel Xeon).", "single points of a free atom or molecule in VASP, in several spin states (r²SCAN), 9 runs (1 to 4 atoms): 33 to 629 s each on 16 vCPUs (AMD EPYC, Intel Xeon).", "a leg of a r²SCAN trajectory in VASP, 33 runs (88 atoms): 714 to 4,876 s each on 32 vCPUs (AMD EPYC, Intel Xeon).", "single points in VASP (r²SCAN, r²SCAN+rVV10, PBEsol, RPBE), 2 runs (87 to 88 atoms): 222 to 339 s each on 32 vCPUs (AMD EPYC).", "single points of a free atom or molecule in VASP, in several spin states (r²SCAN, r²SCAN+rVV10, PBEsol, RPBE) (1 atoms): 51 s on 16 vCPUs (AMD EPYC).", "r²SCAN single point in VASP, with Bader's charges by critic2 (88 atoms): 89 s on 32 vCPUs (AMD EPYC).", "single points in VASP (r²SCAN, HSE06), 2 runs (87 to 88 atoms): 629 to 2,458 s each on 32 vCPUs (AMD EPYC, Intel Xeon).", "single points of a free atom or molecule in VASP, in several spin states (r²SCAN, HSE06) (1 atoms): 46 s on 16 vCPUs (AMD EPYC)."]}